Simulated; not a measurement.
{"formula": "LaAu2Al3", "space_group": "P6/mmm", "property": "electric field gradients and quadrupole couplings", "method": {"name": "r²SCAN", "program": "dft", "known_error": "These runs use's own PAW data, which differ from the ground state's."}, "notes": ["The gradients are for atoms at rest. Vzz is the tensor's principal value of largest size. A coupling is the size of eQVzz/h, for the isotope's tabulated quadrupole moment Q (Stone, IAEA, INDC(NDS)-0833, 2021).", "Spin–orbit coupling is left out, which can move the gradients at and beside Au. In our tests it moved some heavy elements' by next to nothing, and Bi's in Bi₂Se₃ by over half."], "caution": "Some of these results are doubtful; see the notes after them.", "values": {"sites": {"La": {"Vzz_1e21_V_per_m2": 7.06, "asymmetry": 0.0, "isotope": "139La", "quadrupole_coupling_size_MHz": 35.2, "highest_NQR_line_MHz": 7.54}, "Au": {"Vzz_1e21_V_per_m2": -17.7, "asymmetry": 0.0, "Vzz_axis": "along c", "isotope": "197Au", "quadrupole_coupling_size_MHz": 234, "highest_NQR_line_MHz": 117}, "Al": {"Vzz_1e21_V_per_m2": 0.81, "asymmetry": 0.52, "isotope": "27Al", "quadrupole_coupling_size_MHz": 2.88, "highest_NQR_line_MHz": 0.823}}}, "structure": {"cell": {"a": 5.643, "c": 4.28}, "sites": [["La", "1a", 0, 0, 0], ["Au", "2c", "1/3", "2/3", 0], ["Al", "3g", 0.5, 0, 0.5]], "relaxed_in": "r²SCAN", "starting_structure": "a calculated one from the Alexandria database"}, "ground_state": {"method": "r²SCAN", "program": "dft", "energy_above_hull_meV_per_atom": 46, "magnetic_order": "none"}, "notes_on_the_results": {"notes": ["By Löwdin's projections in the DFT code, Au's d orbitals hold 9.56 electrons, and dxy + dx²−y² − (dxz + dyz)/2 − dz² is +0.06, with z along the axis of Vzz. These counts move charge from anions to cations, so they compare only between sites with like neighbours, and to about 0.03 electron. A positive imbalance makes Vzz more positive, but uneven p orbitals, which aren't counted, often outweigh it.", "The gradient at Au is less sure than the known error says. Those of linear gold(I) were 11 to 38% too small, and those of square-planar gold(III) up to 1.9 mm/s off, most of all where the measured one is near zero.", "At La and Al, a coarser mesh of k-points may change the gradient by up to a quarter, or by 0.04 × 10²¹ V/m² where it is small.", "The remaining notes are on the crystal's structure and ground state.", "Another structure of this formula, one from Alexandria in space group C2/m, lies 13 meV per atom below the crystal."]}, "run_times": {"this_property": ["r²SCAN single point with electric field gradients (6 atoms, 4,275 k-points): 59 s on 4 vCPUs (Intel Xeon).", "r²SCAN single point with electric field gradients on a coarser k-mesh as a check (6 atoms, 1,815 k-points): 15 s on 4 vCPUs (Intel Xeon).", "r²SCAN single point (6 atoms, 972 k-points): 21 s on 4 vCPUs (Intel Xeon).", "Together these used 6.3 vCPU-minutes."]}}